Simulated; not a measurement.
{"formula": "LiMn2P3O10", "space_group": "P2_1/m", "property": "band gap", "method": {"name": "HSE06, without phonons or spin–orbit coupling", "program": "dft"}, "notes": ["Excitations within a partly filled d shell can absorb light far below this gap.", "Coordinates of k are in the reciprocal axes of the conventional cell.", "The remaining notes are on the crystal's structure and ground state.", "r²SCAN+U can choose the wrong magnetic order, or give one to a crystal that really has none."], "structure": {"cell": {"a": 4.645, "b": 8.702, "c": 9.149, "beta": 97.39}, "sites": [["Li", "2a", 0, 0, 0], ["Mn", "4f", 0.0346, 0.0642, 0.3318], ["P", "2e", 0.3315, 0.25, 0.8247], ["P", "2e", 0.4579, 0.25, 0.1378], ["P", "2e", 0.598, 0.25, 0.5365], ["O", "2e", 0.3002, 0.25, 0.4466], ["O", "2e", 0.5562, 0.25, 0.9721], ["O", "2e", 0.554, 0.25, 0.709], ["O", "2e", 0.7493, 0.25, 0.2345], ["O", "4f", 0.1595, 0.1038, 0.8186], ["O", "4f", 0.231, 0.6039, 0.4829], ["O", "4f", 0.2825, 0.1044, 0.1495]], "relaxed_in": "r²SCAN+U (U = 1.7 eV on Mn)", "starting_structure": "a calculated one from the Materials Project"}, "values": {"band_gap_eV": 5.67, "gap_type": "direct", "valence_top_at": "Γ", "conduction_bottom_at": "Γ", "least_direct_gap_eV": 5.67, "sizes_of_the_largest_moments_within_atomic_spheres_μB": {"Mn": 4.26}}, "ground_state": {"method": "r²SCAN+U", "program": "dft", "energy_above_hull_meV_per_atom": 0, "band_gap_eV": 4.6, "magnetic_order": "antiferromagnetic"}, "notes_on_the_results": {"notes": ["The valence bands are as high at the zone-boundary point k = (0.5, 0, −0.5), to within 0.01 eV."], "on_the_method": {"known_error": "We have no test on such salts of divalent manganese, and in our tests on ten ionic halides without moments, to which it gave 4 to 6 eV, HSE06 was 1.1 to 2.6 eV narrower than the measured band gap."}}, "run_times": {"this_property": ["HSE06 single point with band energies (32 atoms, 16 k-points, bands at 5 k-points, spin-polarised): 1.8 min on 16 vCPUs (Intel Xeon)."]}}